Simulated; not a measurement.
{"step": "Ru(dmpd)2* → Ru(CH3C(CH)CHC(CH2)CH3)(dmpd)* + H*", "covered_by": "NH*, 10 in the cell, or 5.9 a nm²", "abbreviations": {"dmpd": "2,4-dimethylpentadienyl, C7H11"}, "face": "Ru(10-15)", "about": "Part of a network of reactions for the thermal atomic layer deposition of Ru on itself. The slab was cut from the crystal at rev-vdW-DF2's lattice (a = 2.711, c = 4.276 Å), and is 7.2 Å thick, with its lowest 50% of atoms held. It has narrow (0001) terraces, between steps of both close-packed sorts. In rev-vdW-DF2's tests of this slab with Cl, CO and an adatom, a finer k-mesh than the energies' moved an energy of adsorption by up to 0.01 eV (0.6%), a wider cell (where the site was the same) by 0.01 eV (0.6%), and more held layers by 0.13 eV (7.0%), where the percentages are of those energies' mean size.", "method": "Plane-wave PAW DFT in our DFT code. rev-vdW-DF2 made the structures and vibrations, from starts that learned potentials proposed, and r²SCAN+rVV10, optB88-vdW and RPBE are single points on those structures. optB88-vdW is close kin to rev-vdW-DF2, so their agreement shows little. RPBE has no dispersion, so it binds large fragments too weakly, to the slab and to each other. A star marks what is adsorbed. Energies are electronic, with no zero-point energy unless they say so. PET-MAD ran with D3 dispersion. The slab is Ru100, with its lowest 50 atoms held, in a cell of 1.69 nm² by 25 Å, with a dipole correction. Its k-mesh is 2×2 shifted for structures and 2×2 shifted for energies, which are extrapolated from a Gaussian smearing of 0.2 eV. Each energy had a search for lower electronic states. rev-vdW-DF2's also tested for a magnet, and the other methods have spin only where it found one. In a bond or a structure the slab's atoms are marked (s) and the layer's (l), and z is from the slab's highest atom under the layer alone. Atoms count as bonded within 1.22 times the sum of their covalent radii plus 0.1 Å, and hollows of different stacking aren't told apart. Wavenumbers are with the slab held still, so by the reduced mass the stretch of a bond to one of its atoms is too low, by up to about half where that atom is much the lighter. The layer is held still too, so the stretch of a heavy atom's bond to one of its light atoms can be several times too low. The layer's copies are spectators, and whatever the equation names is added to them. Every structure has that same count, which stay whole on the slab but are arranged anew, and its energy is taken against the layer alone, as its own search arranged it, which needn't be the lowest way. What is added can squeeze the spectators into the rest of a small cell, which can cost more than on a wide face at this coverage. Only a metal atom that is added, bare or in a complex, may bond to spectators, and not if one of its ligands is their like. Any other bond to one counts as another species, and so as another step. Whether such a layer would form, or last at a process's temperature, isn't tested here. Each reactant and product is at its lowest found, in a cell of its own with the whole layer. But Ru(dmpd)2* was sought by landing the free molecule, so a lower form may lie behind a barrier. A path may pass through such a form, and the values still count from the given one.", "the_layer_alone_in_rev-vdW-DF2": {"copies_by_their_bonds": {"N to 3 Ru": 8, "N to 4 Ru": 2}}, "search": "The learned potential PET-MAD began 18 scans and 40 guesses with the bonds half made, tried tops in 128 further arrangements of the spectators, and refined the lowest. DFT tried 3 of its lowest paths, and a lower one may exist. Moves between sites, of the spectators too, are taken to be faster than the step.", "known_errors": ["Against 15 barriers of small molecules on Ru, Rh, Ir and NiAl, derived from measurements (three are those of functionals that match molecular beams, one of them RPBE), the mean absolute error was 0.41 eV (46% of the mean size) in rev-vdW-DF2, 0.50 (55%) in r²SCAN+rVV10, 0.35 (39%) in optB88-vdW and 0.16 (18%) in RPBE. On average rev-vdW-DF2 put the 7 from the gas 0.56 eV (77%) too low, the 5 splittings on the surface 0.29 eV (31%) too low and the 3 recombinations 0.28 eV (22%) too high. In rev-vdW-DF2, 29 differences between them of over 0.2 eV (0.87 on average) were 58% off, and 86% had the right sign. So rev-vdW-DF2 missed our pass mark (0.2 eV and 25%, with differences under 50% off and 85% right in sign). RPBE met it. Trends between faces are barely tested. No measured case had a halogen, a precursor or a large ligand, or was on Mo or a silicide.", "In all 26 whole reactions that were checked against tabulated enthalpies (of metal halides, carbonyls and RuO₄), all four methods put the way from the gaseous precursor to the film too far uphill, by a mean 1.6 to 1.9 eV a molecule (47% to 57% of the mean size). Their spread doesn't show this error, and how it's shared among the steps is unknown.", "That check is of clean faces. Among spectators only two values were checked, water's binding among O on Ru and CO's barrier to burning among O on Rh (with 0.44 of a layer, against the measured 0.5), and the mean absolute error was 0.18 eV (20% of the mean size) in rev-vdW-DF2, 0.33 (37%) in r²SCAN+rVV10, 0.18 (21%) in optB88-vdW and 0.27 (30%) in RPBE. These are too few for a pass.", "A lower arrangement may exist. A fragment that is no step's reactant has seldom had such a start.", "Of 161 random states and tops on covered faces, a search twice as long from another seed found one lower by over 0.1 eV for 29 (18%), by 1.12 eV at most, and only a higher one for 25. It found one for 1 of the 2 that had none.", "In 14 random cases with no spin in the narrower cells, VASP's r²SCAN+rVV10 gave the saddles' heights over their two ends within 0.008 eV of this program's on average (1.0% of their mean size), and 0.04 eV at worst."], "outcome": "The top is a saddle that was converged on DFT's forces, with a negative curvature along its mode. DFT relaxations from its two sides gave the structures before and after it. Those could stop at 0.05 eV/Å, so either may be a shelf and no true minimum.", "top_above_the_reactants_eV": {"covered": {"rev-vdW-DF2": 0.28, "r²SCAN+rVV10": 0.22, "optB88-vdW": 0.4, "RPBE": 0.38, "range": "0.18 eV, 56% of their mean size (0.18 eV without RPBE)"}, "clean": {"rev-vdW-DF2": 0.11, "r²SCAN+rVV10": 0.15, "optB88-vdW": 0.13, "RPBE": 0.09}}, "top_above_the_free_molecule_eV": {"covered": {"rev-vdW-DF2": -1.46, "r²SCAN+rVV10": -1.98, "optB88-vdW": -1.32, "RPBE": 2.16, "range": "4.14 eV, 239% of their mean size (0.66 eV without RPBE)", "signs": "differ, but only by RPBE's"}, "clean": {"rev-vdW-DF2": -4.65, "r²SCAN+rVV10": -5.3, "optB88-vdW": -4.37, "RPBE": -1.22}}, "rise_of_the_top_from_the_clean_face_eV": {"rev-vdW-DF2": 3.19, "r²SCAN+rVV10": 3.32, "optB88-vdW": 3.04, "RPBE": 3.38, "range": "0.34 eV, 11% of their mean size (0.28 eV without RPBE)", "signs": "agree"}, "entrance": "PET-MAD pressed the molecule through the layer onto the slab and lifted it off in several ways, and DFT relaxed only the highest point of the lowest one or two, with the height of its centre held and springs that keep its bonds from stretching far, which can raise it. A point whose layer then moved by over 0.8 Å is passed over, so the easiest way in may be lower. It lay 3.9 Å from the slab, and at 0.52 eV against the free molecule in rev-vdW-DF2. It was still 1.5 Å above the layer there, so that energy probably comes from bending the molecule or rearranging the layer, which weren't told apart. It may be a real cost of getting ready to bind, or may be the search's.", "rates": {"about": "By transition-state theory, at kT/h over the highest in free energy of the top and the two sides, with no tunnelling, diffusion or count of equivalent paths. Where two fragments meet, a constant is per site, and is to be multiplied by both coverages. The adsorbate's atoms vibrate harmonically on a rigid slab, with imaginary modes and those under 50 cm⁻¹ raised to that, which understates the entropy of what is loosely bound. They leave out the layer's own vibrations and the entropy of its arrangements. The products apart have no energy here, so no rise to them is counted.", "°C": [200, 300, 400], "forward": {"rev-vdW-DF2_zero_point_change_to_the_top_eV": -0.13, "rev-vdW-DF2_prefactor_over_the_top_at_300_°C_per_s": "4.4e+12", "log10_rate_constant_per_s": {"rev-vdW-DF2": [11.0, 11.3, 11.6], "r²SCAN+rVV10": [11.7, 11.9, 12.1], "optB88-vdW": [9.8, 10.3, 10.7], "RPBE": [10.0, 10.5, 10.8], "range": [1.9, 1.6, 1.4], "range_without_RPBE": [1.9, 1.6, 1.4]}}, "from_the_gas": {"about": "Of an ideal gas that is trapped at every collision, and then either leaves or takes this step, on 15 sites a nm². It assumes a free way to where the path begins, which may be a ready hole in the layer, so the real chance may be orders of magnitude lower.", "collisions_per_site_and_s_at_10_Pa": [4700.0, 4300.0, 4000.0], "log10_chance_per_collision_if_the_way_in_is_free": {"rev-vdW-DF2": [0.0, 0.0, 0.0], "r²SCAN+rVV10": [0.0, 0.0, 0.0], "optB88-vdW": [0.0, 0.0, 0.0], "RPBE": [-27.0, -23.3, -20.6], "range": [27.0, 23.3, 20.6], "range_without_RPBE": [0.0, 0.0, 0.0]}}}, "in_rev-vdW-DF2": {"apart": {"Ru(dmpd)2*": "Ru to 5 Ru; C to 1 Ru (×5); H to 1 Ru; C to 2 Ru"}, "along_the_path": {"before": {"eV_against_the_top_on_the_structures_mesh": 0.0, "parting_C20–H21_Å": 1.25, "bonded": "Ru to 5 Ru; C to 1 Ru (×4); C to 2 Ru; H to 1 Ru"}, "top": {"eV_against_the_top_on_the_structures_mesh": 0.0, "parting_C20–H21_Å": 1.36, "bonded": "Ru to 5 Ru; C to 1 Ru (×4); C to 2 Ru; H to 2 Ru"}, "after": {"eV_against_the_top_on_the_structures_mesh": -1.04, "parting_C20–H21_Å": 3.36, "bonded": "Ru to 5 Ru; C to 1 Ru (×3); C to 2 Ru; C to 3 Ru; H to 1 Ru (×2)"}}, "at_the_top": {"bonds_to_the_slab_Å": {"Ru1–Ru(s)": [2.8, 2.84, 2.88, 2.94, 2.95], "C12–Ru(s)": [2.15], "C13–Ru(s)": [2.27, 2.52], "C20–Ru(s)": [2.17], "H21–Ru(s)": [1.92, 1.93], "C30–Ru(s)": [2.12], "C31–Ru(s)": [2.19]}, "own_bonds_Å": {"Ru1–C2": 2.2, "Ru1–C5": 2.2, "C2–C5": 1.43, "C5–C6": 1.51, "Ru1–C10": 2.29, "C5–C10": 1.43, "C10–C12": 1.46, "C12–C13": 1.45, "C12–C16": 1.51, "Ru1–C20": 2.24, "C20–H21": 1.36, "Ru1–C23": 2.16, "C20–C23": 1.43, "C23–C24": 1.51, "Ru1–C28": 2.2, "C23–C28": 1.44, "C28–C30": 1.5, "C30–C31": 1.46, "C30–C34": 1.52}, "bader_charge_e": -0.91, "bader_charges_e": {"Ru1": 0.41, "C2": -0.16, "C5": -0.07, "C6": 0.03, "C10": -0.09, "C12": -0.08, "C13": -0.22, "C16": 0.03, "C20": -0.33, "C23": -0.07, "C24": 0.03, "C28": -0.09, "C30": -0.09, "C31": -0.22, "C34": 0.01}, "work_function_eV": {"the_layer_alone": 3.76, "with_it": 3.35}, "wavenumbers_cm-1": "153i 62 80 83 93 106 115 132 160 172 180 204 210 213 240 243 252 255 272 293 298 313 321 334 349 384 391 403 412 433 440 476 482 523 542 554 580 607 667 677 697 709 797 799 846 854 866 876 896 916 918 937 956 960 974 981 985 993 999 1003 1014 1029 1034 1045 1143 1169 1178 1233 1235 1248 1303 1334 1335 1340 1348 1352 1362 1379 1390 1392 1396 1415 1421 1423 1429 1431 1433 1436 1446 1453 2830 2886 2888 2914 2920 2930 2934 2936 2953 2972 2973 2974 2979 2987 2999 3008 3016 3021 3026 3036 3076", "to_the_nearest_spectators_Å": ["H33–H(l) 1.80", "H37–H(l) 1.86", "H4–H(l) 1.90"], "structure_Å": "Ru1 0.00 0.00 1.14; C2 0.87 -1.86 1.92; H3 1.66 -2.21 1.25; H4 0.16 -2.64 2.20; C5 1.02 -0.84 2.90; C6 0.55 -1.07 4.32; H7 0.20 -0.16 4.82; H8 1.42 -1.43 4.88; H9 -0.22 -1.85 4.39; C10 1.73 0.37 2.60; H11 1.49 1.21 3.27; C12 3.08 0.43 2.06; C13 3.80 -0.80 1.78; H14 4.89 -0.68 1.82; H15 3.45 -1.71 2.29; C16 3.89 1.63 2.50; H17 3.42 2.58 2.22; H18 4.90 1.60 2.06; H19 4.00 1.60 3.60; C20 -1.54 1.62 1.00; H21 -2.79 1.51 0.50; H22 -1.34 2.70 0.97; C23 -1.50 1.05 2.30; C24 -1.25 1.96 3.48; H25 -2.20 2.46 3.74; H26 -0.53 2.75 3.23; H27 -0.91 1.42 4.37; C28 -1.76 -0.36 2.42; H29 -1.51 -0.75 3.41; C30 -2.98 -1.09 1.94; C31 -2.87 -2.54 1.83; H32 -1.92 -2.99 2.16; H33 -3.74 -3.11 2.20; C34 -4.23 -0.53 2.61; H35 -4.48 0.49 2.24; H36 -4.07 -0.44 3.70; H37 -5.11 -1.18 2.47; Ru(s) 0.69 0.40 -1.69; Ru(s) -1.82 0.61 -0.89; Ru(s) -0.62 -1.77 -0.99; Ru(s) 1.32 2.33 -0.07; Ru(s) 2.64 0.00 -0.01; Ru(s) 3.92 -2.50 -0.08; Ru(s) -4.43 0.81 -0.23; Ru(s) -3.03 -1.57 -0.12; H(l) -4.58 -3.97 0.86; H(l) -5.91 -1.54 0.83; H(l) 0.28 -4.48 1.72"}}, "notes": ["The two faces' tops are bound in unlike ways, so their difference includes a change of path.", "In RPBE the reactant lies above the free molecule at this structure, so barriers and rates from that state mean little there."], "doubts": ["Some of these results are doubtful; see the notes after them."], "notes_on_the_results": {"doubts": ["In rev-vdW-DF2 1 of 4 starts of Ru(dmpd)2* on the clean face didn't stay as they were. The lowest of those became Ru(CH3C(CH)CHC(CH2)CH3)(dmpd)* + H*, 0.27 eV below the given state, which may be short-lived."]}, "run_times": ["a search for a fragment's layers with the learned potential PET-MAD (170 atoms): 4,888 s on 16 vCPUs (AMD EPYC).", "anneals by molecular dynamics, and relaxations with a learned potential, and not DFT (120 atoms): 128 s on one shared H100.", "relaxations with a learned potential, and not DFT (120 atoms): 1 s on one shared H100.", "rev-vdW-DF2 relaxation of a slab in our DFT code, 5 runs (120 atoms): 148 to 548 s each on 16 vCPUs (AMD EPYC, Intel Xeon).", "rev-vdW-DF2 single point on a slab in our DFT code, with a search for lower electronic states, 4 runs (120 to 157 atoms): 63 to 1,152 s each on 16 vCPUs (AMD EPYC, Intel Xeon).", "a search for a fragment's poses with the learned potential PET-MAD (137 atoms): 2,494 s on 16 vCPUs (Intel Xeon).", "a search for a step's saddles with the learned potential PET-MAD, 2 runs (137 to 157 atoms): 2,697 to 4,900 s each on 16 vCPUs (AMD EPYC).", "a search for a fragment's poses among spectators with the learned potential PET-MAD (157 atoms): 1,703 s on 16 vCPUs (AMD EPYC).", "rev-vdW-DF2 search for a saddle and its ends in our DFT code, with the learned potential PET-MAD choosing the steps (157 atoms): 11,349 s on 16 vCPUs (Intel Xeon).", "r²SCAN+rVV10 single point on a slab in our DFT code, with a search for lower electronic states, 2 runs (120 to 157 atoms): 257 to 487 s each on 16 vCPUs (AMD EPYC, Intel Xeon).", "optB88-vdW single point on a slab in our DFT code, with a search for lower electronic states, 2 runs (120 to 157 atoms): 87 to 94 s each on 16 vCPUs (AMD EPYC).", "RPBE single point on a slab in our DFT code, with a search for lower electronic states, 2 runs (120 to 157 atoms): 59 to 134 s each on 16 vCPUs (AMD EPYC, Intel Xeon).", "rev-vdW-DF2 force constants of an adsorbate by finite differences in our DFT code, 7 runs (157 atoms): 1,050 to 2,495 s each on 16 vCPUs (AMD EPYC, Intel Xeon)."]}